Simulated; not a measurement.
{"formula": "Fe9Al15O32", "space_group": "C2", "property": "Bader charges", "method": {"name": "r²SCAN+U (U = 2.5 eV on Fe), with Bader's analysis of the density", "program": "our DFT code", "known_error": "In our tests on over 100 crystals, our DFT code's and VASP's mean charges of an element differed by 0.01 e in the median, and by about 0.3 e at most, in perchlorates, where our DFT code's match a calculation with all the electrons."}, "notes": ["Sites are numbered by element in the order of the structure's list, and are given only where an element's atoms differ by 0.05 e or more.", "A Bader charge is not an oxidation state: in a salt it's usually smaller, and in an alloy it also counts how the atoms share the space.", "Our own script averages the atoms' charges, and gives any maximum of the density on a bond between two like atoms of a non-metal or metalloid to those atoms.", "The remaining notes are on the crystal's structure and ground state.", "In our tests on oxides, the gap in r²SCAN with a U missed measured ones by 0.5 eV on average, and was about as often too wide as too narrow.", "r²SCAN+U can choose the wrong magnetic order, or give one to a crystal that really has none.", "With a U, an order of the d orbitals can distort a crystal far more than it really does."], "structure": {"cell": {"a": 10.041, "b": 5.774, "c": 19.167, "beta": 100.48}, "sites": [["Fe", "2a", 0, 0, 0], ["Fe", "4c", 0.0305, 0.5056, 0.095], ["Fe", "4c", 0.0337, 0.0064, 0.5928], ["Fe", "4c", 0.212, 0.0122, 0.157], ["Fe", "4c", 0.2229, 0.5134, 0.6563], ["Al", "2b", 0, 0.5054, 0.5], ["Al", "4c", 0.0064, 0.2648, 0.7495], ["Al", "4c", 0.0057, 0.7647, 0.7485], ["Al", "4c", 0.1218, 0.5099, 0.3754], ["Al", "4c", 0.1309, 0.0089, 0.8736], ["Al", "4c", 0.2439, 0.5154, 0.2506], ["Al", "4c", 0.2499, 0.2522, 0.0007], ["Al", "4c", 0.2497, 0.2559, 0.4995], ["O", "4c", 0.0375, 0.0139, 0.1929], ["O", "4c", 0.0474, 0.5144, 0.6906], ["O", "4c", 0.0596, 0.5162, 0.2001], ["O", "4c", 0.0726, 0.0154, 0.6983], ["O", "4c", 0.0736, 0.2876, 0.4415], ["O", "4c", 0.0736, 0.7269, 0.4425], ["O", "4c", 0.0796, 0.2279, 0.9388], ["O", "4c", 0.0808, 0.7805, 0.9367], ["O", "4c", 0.1709, 0.2945, 0.3085], ["O", "4c", 0.1707, 0.7322, 0.3099], ["O", "4c", 0.1823, 0.2309, 0.8084], ["O", "4c", 0.183, 0.7947, 0.807], ["O", "4c", 0.1851, 0.5046, 0.5509], ["O", "4c", 0.1913, 0.0001, 0.0522], ["O", "4c", 0.2028, 0.5032, 0.0579], ["O", "4c", 0.2092, 0.0069, 0.5591]], "relaxed_in": "r²SCAN+U (U = 2.5 eV on Fe)", "starting_structure": "a calculated one from the Materials Project"}, "values": {"mean_charges_e": {"Fe": 1.48, "Al": 2.58, "O": -1.63}, "charges_of_unlike_sites_e": {"Fe1": 1.9, "Fe2": 1.43, "Fe3": 1.43, "Fe4": 1.43, "Fe5": 1.43, "O1": -1.65, "O2": -1.65, "O3": -1.65, "O4": -1.65, "O5": -1.65, "O6": -1.65, "O7": -1.54, "O8": -1.54, "O9": -1.65, "O10": -1.65, "O11": -1.65, "O12": -1.65, "O13": -1.65, "O14": -1.54, "O15": -1.64, "O16": -1.65}, "mean_basin_volumes_Å3": {"Fe": 10.6, "Al": 3.2, "O": 12.6}}, "ground_state": {"method": "r²SCAN+U", "program": "our DFT code", "energy_above_hull_meV_per_atom": 5, "magnetic_order": "antiferromagnetic"}, "notes_on_the_results": {"notes": ["The remaining notes are on the crystal's structure and ground state.", "The crystal's relaxation began in space group C2/m with 56 atoms in the primitive cell, and didn't keep that symmetry."]}, "run_times": {"this_property": ["Our DFT code, r²SCAN+U single point with Bader charges (112 atoms, 49 k-points, spin-polarised): 49 min on 16 vCPUs (Intel Xeon)."]}}